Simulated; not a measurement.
{"material": "amorphous Pr₀.₆Ga₀.₄O₁.₅ on Si", "family": "amorphous insulators on silicon, germanium and other cubic channels", "design": {"channel": "Si", "host": "Pr", "guest": "Ga", "share": 0.4, "nitrogen": 0}, "what": "one periodic stack of amorphous Pr₀.₆Ga₀.₄O₁.₅ and Si(001), with two interfaces", "formula": "Ga18Pr28O85Si88", "method": "A stack is periodic, with two abrupt interfaces on Si(001), and has no native oxide, interlayer, hydrogen or fixed charge. The insulator has just enough extra anions to take the electrons of the faces' cut bonds. The insulator was melted and quenched between the faces by the learned potential PET-MAD, with every mass set to 25 u, under restraints that keep the channel whole, its back bonds free of anions, the anions apart and the film unpolarised. Then r²SCAN relaxed it for up to about eight steps at one k-point, with the channel's inner planes held, and lined up the two sides by the potentials at their atoms. The insulator's edges are medians over 6 cells of the glass alone, which PET-MAD quenched and r²SCAN relaxed. They are from PBE0 with 1/ε∞ of exact exchange, in one snapshot of PET-MAD's zero-point and 300 K vibrations. The channel's edges are HSE06's at r²SCAN's lattice, with the valence edge raised as spin–orbit coupling raises r²SCAN's. The code is our DFT code, but for the channel's lattice and spin–orbit shift and the glass's ε∞, which are VASP's.", "check_against_measurements": {"summary": "This method failed its check, against internal photoemission from one group on 12 channels and photoemission from seven groups on silicon. Between channels, a change in the insulator's conduction edge over the channel's valence edge was 0.68 eV off (root mean square), where 0.5 was allowed and predicting no change gives 0.70. A change of insulator was 0.69 eV off for electrons, against 0.64, and 0.87 for holes, against 0.92. Without silica, both were about twice as far off as predicting no change. Against internal photoemission, the conduction edges of insulators other than silica lay 0.5 eV too low on silicon, on average, and 0.5 eV too high on germanium. Barriers for holes were 0.7 eV too high on average, and Al₂O₃'s and HfO₂'s on silicon 0.9 to 2.3 eV too high. Nine of the alloy channels weren't compared, SiGe among them. The channel's gap, which the barrier for electrons subtracts, is unchecked, as are the density, the permittivity and the bonds.", "properties": {}}, "known_limit": "Where our DFT code holds a lanthanide's 4f shell in the core, it uses pslibrary's PAW files with an added f projector. That projector was set by agreement with VASP, so a repeat in VASP isn't wholly independent.", "caveats": ["The potential feels no long-range field, and it sets where the ions near the interface end up, and so the interface's dipole. Melting eight pairs again in r²SCAN moved their mean barriers by up to 0.7 eV, and the standard errors leave that out.", "A stack has a gap if r²SCAN gives it over 0.3 eV at its one k-point. The others are averaged in, and the mean is unsound if they are the majority.", "The learned potential treated Pr as La. DFT has Pr with its 4f shell in the core, so the edges leave out any 4f levels.", "By our own rule, a cell is partly crystallised if its cations' strongest Bragg peak is over half a perfect crystal's. Glassy ones have 0.15 to 0.4 of it, and some lie between.", "The hybrid's gaps of these glasses can miss those of real films by about 2 eV either way. Silica's is 9.9 eV against a measured 8.9 (Afanas'ev and Stesmans, 2000)."], "this_stack": {"electron_barrier_ev": 1.907, "hole_barrier_ev": 2.058, "r2scan_gap_at_one_k_point_ev": 0.086}, "mean_of_all_stacks": {"electron_barrier_ev": 1.51, "hole_barrier_ev": 2.455, "percent_with_a_gap": 60.0}, "partly_crystallised": false, "strongest_bragg_peak_of_the_cations": 0.292, "mean_atom_of_the_channel_faces": {"bonds_to_insulator_anions": 2.0, "bonds_to_insulator_cations": 0.0, "bonds_along_the_face": 0.0, "share_with_under_four_bonds": 0.0}, "largest_force_left_ev_angstrom": 0.102, "quench_ps": 13.8, "structure_from_learned_potential": {"lattice_angstrom": [[10.88, 0.0, 0.0], [0.0, 10.88, 0.0], [0.0, 0.0, 32.236]], "sites_fractional": [["Si", 0.9855, 0.9692, 0.4233], ["Si", 0.2684, 0.2649, 0.4225], ["Si", 0.0176, 0.5222, 0.4217], ["Si", 0.2355, 0.7208, 0.4225], ["Si", 0.5256, 0.0116, 0.4219], ["Si", 0.7344, 0.2196, 0.4224], ["Si", 0.4765, 0.474, 0.4225], ["Si", 0.7756, 0.7624, 0.4209], ["Si", 0.1239, 0.3728, 0.3811], ["Si", 0.3768, 0.1199, 0.3815], ["Si", 0.1291, 0.8674, 0.3807], ["Si", 0.3765, 0.6185, 0.3792], ["Si", 0.6277, 0.3705, 0.3817], ["Si", 0.8797, 0.1167, 0.3807], ["Si", 0.6307, 0.8714, 0.3791], ["Si", 0.8797, 0.6249, 0.3775], ["Si", 0.9992, 0.2486, 0.3388], ["Si", 0.2501, 0.9987, 0.3388], ["Si", 0.0025, 0.7511, 0.3364], ["Si", 0.2475, 0.4973, 0.3374], ["Si", 0.4994, 0.2482, 0.3384], ["Si", 0.7517, 0.999, 0.337], ["Si", 0.5003, 0.7488, 0.3382], ["Si", 0.749, 0.4982, 0.3384], ["Si", 0.125, 0.125, 0.2953], ["Si", 0.375, 0.375, 0.2953], ["Si", 0.125, 0.625, 0.2953], ["Si", 0.375, 0.875, 0.2953], ["Si", 0.625, 0.125, 0.2953], ["Si", 0.875, 0.375, 0.2953], ["Si", 0.625, 0.625, 0.2953], ["Si", 0.875, 0.875, 0.2953], ["Si", 0.0, 0.0, 0.2531], ["Si", 0.25, 0.25, 0.2531], ["Si", 0.0, 0.5, 0.2531], ["Si", 0.25, 0.75, 0.2531], ["Si", 0.5, 0.0, 0.2531], ["Si", 0.75, 0.25, 0.2531], ["Si", 0.5, 0.5, 0.2531], ["Si", 0.75, 0.75, 0.2531], ["Si", 0.125, 0.375, 0.2109], ["Si", 0.375, 0.125, 0.2109], ["Si", 0.125, 0.875, 0.2109], ["Si", 0.375, 0.625, 0.2109], ["Si", 0.625, 0.375, 0.2109], ["Si", 0.875, 0.125, 0.2109], ["Si", 0.625, 0.875, 0.2109], ["Si", 0.875, 0.625, 0.2109], ["Si", 0.0, 0.25, 0.1687], ["Si", 0.25, 0.0, 0.1687], ["Si", 0.0, 0.75, 0.1687], ["Si", 0.25, 0.5, 0.1687], ["Si", 0.5, 0.25, 0.1687], ["Si", 0.75, 0.0, 0.1687], ["Si", 0.5, 0.75, 0.1687], ["Si", 0.75, 0.5, 0.1687], ["Si", 0.125, 0.125, 0.1266], ["Si", 0.375, 0.375, 0.1266], ["Si", 0.125, 0.625, 0.1266], ["Si", 0.375, 0.875, 0.1266], ["Si", 0.625, 0.125, 0.1266], ["Si", 0.875, 0.375, 0.1266], ["Si", 0.625, 0.625, 0.1266], ["Si", 0.875, 0.875, 0.1266], ["Si", 0.9987, 0.0013, 0.0832], ["Si", 0.2519, 0.2492, 0.0828], ["Si", 0.0028, 0.4977, 0.0868], ["Si", 0.2543, 0.7461, 0.0863], ["Si", 0.4947, 0.0083, 0.0832], ["Si", 0.7509, 0.2502, 0.0835], ["Si", 0.5008, 0.501, 0.0829], ["Si", 0.7463, 0.7547, 0.0841], ["Si", 0.1275, 0.3792, 0.043], ["Si", 0.3749, 0.1339, 0.036], ["Si", 0.1372, 0.8767, 0.0459], ["Si", 0.3717, 0.6239, 0.0409], ["Si", 0.6322, 0.3818, 0.0404], ["Si", 0.8728, 0.1247, 0.0391], ["Si", 0.624, 0.8871, 0.0418], ["Si", 0.8803, 0.6261, 0.0471], ["Si", 0.9932, 0.2651, 0.0013], ["Si", 0.2714, 0.9727, 0.9983], ["Si", 0.0227, 0.7365, 0.0084], ["Si", 0.2213, 0.525, 0.9978], ["Si", 0.5183, 0.2575, 0.9949], ["Si", 0.7161, 0.0373, 0.9958], ["Si", 0.4828, 0.7711, 0.0035], ["Si", 0.7902, 0.4844, 0.0022], ["O", 0.7946, 0.145, 0.5799], ["O", 0.691, 0.4779, 0.6173], ["Ga", 0.0424, 0.7957, 0.7597], ["Pr", 0.7505, 0.3068, 0.822], ["O", 0.8638, 0.4054, 0.5432], ["O", 0.0629, 0.4739, 0.6012], ["Ga", 0.8497, 0.8708, 0.5773], ["O", 0.8668, 0.3003, 0.6336], ["O", 0.5505, 0.712, 0.9632], ["O", 0.4955, 0.3217, 0.9499], ["O", 0.6116, 0.1418, 0.984], ["O", 0.9735, 0.8307, 0.7107], ["Ga", 0.3311, 0.009, 0.5913], ["Pr", 0.549, 0.1274, 0.8907], ["O", 0.7192, 0.7755, 0.7807], ["O", 0.7126, 0.1015, 0.8434], ["O", 0.6195, 0.3123, 0.5583], ["O", 0.4873, 0.9429, 0.463], ["Pr", 0.9118, 0.1315, 0.517], ["O", 0.8798, 0.8698, 0.8816], ["Pr", 0.6183, 0.4916, 0.9051], ["Pr", 0.518, 0.7506, 0.4916], ["O", 0.8597, 0.9346, 0.6312], ["O", 0.1179, 0.6341, 0.9872], ["Pr", 0.857, 0.7044, 0.8357], ["O", 0.0053, 0.1187, 0.6633], ["Pr", 0.5827, 0.9421, 0.7973], ["O", 0.7243, 0.6933, 0.4612], ["O", 0.1291, 0.3076, 0.8855], ["O", 0.1647, 0.667, 0.5463], ["Pr", 0.2686, 0.0134, 0.8332], ["O", 0.2573, 0.8021, 0.8651], ["Ga", 0.845, 0.118, 0.6375], ["Pr", 0.3356, 0.3771, 0.8947], ["O", 0.0398, 0.0137, 0.4671], ["O", 0.9033, 0.5917, 0.6694], ["O", 0.0898, 0.0348, 0.8825], ["O", 0.7193, 0.1311, 0.6782], ["O", 0.2913, 0.7697, 0.4654], ["Pr", 0.1699, 0.8762, 0.5187], ["O", 0.951, 0.4011, 0.73], ["O", 0.1927, 0.0014, 0.9572], ["Pr", 0.4582, 0.2935, 0.7783], ["O", 0.2007, 0.731, 0.7482], ["O", 0.5063, 0.9323, 0.8686], ["O", 0.3349, 0.8679, 0.6843], ["O", 0.1541, 0.3445, 0.6881], ["Ga", 0.981, 0.6106, 0.6187], ["Pr", 0.0585, 0.1867, 0.7319], ["O", 0.0049, 0.6285, 0.7751], ["O", 0.7668, 0.5515, 0.9581], ["O", 0.7433, 0.9871, 0.9502], ["O", 0.7934, 0.3874, 0.8871], ["O", 0.3728, 0.3696, 0.4324], ["O", 0.4323, 0.8131, 0.5509], ["O", 0.0755, 0.2339, 0.5435], ["O", 0.2841, 0.367, 0.5398], ["O", 0.5764, 0.0952, 0.7503], ["Ga", 0.1281, 0.3182, 0.8278], ["O", 0.0107, 0.868, 0.8089], ["O", 0.2682, 0.4081, 0.8162], ["O", 0.2517, 0.4695, 0.9532], ["O", 0.3798, 0.8721, 0.7853], ["Pr", 0.109, 0.5577, 0.7025], ["O", 0.3314, 0.5213, 0.7062], ["O", 0.6256, 0.1205, 0.4322], ["O", 0.3227, 0.1524, 0.9005], ["O", 0.3754, 0.624, 0.6151], ["Pr", 0.7735, 0.7964, 0.6864], ["Pr", 0.0808, 0.4713, 0.5297], ["Pr", 0.7699, 0.4254, 0.6852], ["O", 0.6988, 0.8697, 0.5522], ["O", 0.8761, 0.8685, 0.4341], ["Pr", 0.9245, 0.041, 0.8363], ["O", 0.3782, 0.869, 0.9824], ["Pr", 0.4827, 0.05, 0.6822], ["O", 0.4346, 0.1283, 0.8202], ["O", 0.2102, 0.2189, 0.4652], ["O", 0.7669, 0.5231, 0.7956], ["O", 0.6755, 0.6833, 0.8821], ["O", 0.9596, 0.8041, 0.9694], ["O", 0.7893, 0.2629, 0.4665], ["O", 0.2873, 0.0645, 0.539], ["O", 0.554, 0.3322, 0.8566], ["O", 0.4957, 0.5881, 0.7838], ["O", 0.9547, 0.4844, 0.4651], ["Ga", 0.9255, 0.4832, 0.7775], ["O", 0.8923, 0.3763, 0.9876], ["Ga", 0.703, 0.627, 0.5896], ["Pr", 0.4517, 0.4467, 0.5769], ["O", 0.5236, 0.5272, 0.466], ["Ga", 0.7238, 0.1632, 0.7344], ["Ga", 0.236, 0.2154, 0.5213], ["O", 0.6727, 0.3232, 0.7491], ["Pr", 0.3154, 0.6328, 0.8091], ["O", 0.9739, 0.3893, 0.8222], ["Ga", 0.3277, 0.3643, 0.6841], ["Ga", 0.1607, 0.1407, 0.9207], ["Pr", 0.4619, 0.6862, 0.6789], ["Ga", 0.5606, 0.8568, 0.5844], ["O", 0.8654, 0.6923, 0.5862], ["O", 0.1189, 0.1657, 0.8046], ["O", 0.1283, 0.6191, 0.4351], ["O", 0.3861, 0.2373, 0.7157], ["Pr", 0.112, 0.9266, 0.6585], ["O", 0.1684, 0.9979, 0.735], ["O", 0.1183, 0.6966, 0.6394], ["Pr", 0.9754, 0.4404, 0.914], ["O", 0.5821, 0.8696, 0.7022], ["O", 0.623, 0.7415, 0.6239], ["Pr", 0.7367, 0.4766, 0.4907], ["Pr", 0.129, 0.2688, 0.6197], ["Ga", 0.613, 0.1363, 0.5483], ["Pr", 0.7642, 0.7801, 0.9388], ["O", 0.355, 0.344, 0.6292], ["O", 0.2228, 0.8748, 0.5931], ["Ga", 0.2408, 0.703, 0.5961], ["O", 0.4927, 0.9947, 0.6098], ["O", 0.6217, 0.5916, 0.5418], ["Pr", 0.081, 0.8264, 0.9076], ["O", 0.0527, 0.2258, 0.9572], ["O", 0.8619, 0.1391, 0.7668], ["O", 0.9904, 0.6337, 0.8891], ["O", 0.4141, 0.5749, 0.8764], ["O", 0.6602, 0.6078, 0.7099], ["Ga", 0.2858, 0.878, 0.7384], ["Pr", 0.4364, 0.769, 0.902], ["Ga", 0.6505, 0.623, 0.7671], ["O", 0.9733, 0.9366, 0.5465], ["O", 0.2541, 0.0909, 0.634], ["Ga", 0.7727, 0.3393, 0.5864]]}, "structure_after_r2scan": {"lattice_angstrom": [[10.88, 0.0, 0.0], [0.0, 10.88, 0.0], [0.0, 0.0, 32.236]], "sites_fractional": [["Si", 0.9834, 0.9703, 0.4249], ["Si", 0.2673, 0.2661, 0.4237], ["Si", 0.0142, 0.5252, 0.4237], ["Si", 0.2333, 0.7234, 0.4246], ["Si", 0.5263, 0.0122, 0.422], ["Si", 0.7332, 0.2232, 0.4238], ["Si", 0.4737, 0.477, 0.4232], ["Si", 0.773, 0.7631, 0.4222], ["Si", 0.1213, 0.3746, 0.3818], ["Si", 0.3757, 0.121, 0.3813], ["Si", 0.1283, 0.87, 0.3815], ["Si", 0.3738, 0.6218, 0.3798], ["Si", 0.6267, 0.3734, 0.3821], ["Si", 0.8795, 0.1195, 0.3816], ["Si", 0.6306, 0.871, 0.3782], ["Si", 0.8775, 0.6256, 0.3777], ["Si", 0.9993, 0.2491, 0.339], ["Si", 0.2496, 0.9987, 0.339], ["Si", 0.0027, 0.7518, 0.3375], ["Si", 0.2468, 0.4978, 0.3383], ["Si", 0.4997, 0.249, 0.339], ["Si", 0.7526, 0.0004, 0.3378], ["Si", 0.4995, 0.7485, 0.3382], ["Si", 0.7486, 0.4984, 0.3385], ["Si", 0.125, 0.125, 0.2953], ["Si", 0.375, 0.375, 0.2953], ["Si", 0.125, 0.625, 0.2953], ["Si", 0.375, 0.875, 0.2953], ["Si", 0.625, 0.125, 0.2953], ["Si", 0.875, 0.375, 0.2953], ["Si", 0.625, 0.625, 0.2953], ["Si", 0.875, 0.875, 0.2953], ["Si", 0.0, 0.0, 0.2531], ["Si", 0.25, 0.25, 0.2531], ["Si", 0.0, 0.5, 0.2531], ["Si", 0.25, 0.75, 0.2531], ["Si", 0.5, 0.0, 0.2531], ["Si", 0.75, 0.25, 0.2531], ["Si", 0.5, 0.5, 0.2531], ["Si", 0.75, 0.75, 0.2531], ["Si", 0.125, 0.375, 0.2109], ["Si", 0.375, 0.125, 0.2109], ["Si", 0.125, 0.875, 0.2109], ["Si", 0.375, 0.625, 0.2109], ["Si", 0.625, 0.375, 0.2109], ["Si", 0.875, 0.125, 0.2109], ["Si", 0.625, 0.875, 0.2109], ["Si", 0.875, 0.625, 0.2109], ["Si", 0.0, 0.25, 0.1687], ["Si", 0.25, 0.0, 0.1687], ["Si", 0.0, 0.75, 0.1687], ["Si", 0.25, 0.5, 0.1687], ["Si", 0.5, 0.25, 0.1687], ["Si", 0.75, 0.0, 0.1687], ["Si", 0.5, 0.75, 0.1687], ["Si", 0.75, 0.5, 0.1687], ["Si", 0.125, 0.125, 0.1266], ["Si", 0.375, 0.375, 0.1266], ["Si", 0.125, 0.625, 0.1266], ["Si", 0.375, 0.875, 0.1266], ["Si", 0.625, 0.125, 0.1266], ["Si", 0.875, 0.375, 0.1266], ["Si", 0.625, 0.625, 0.1266], ["Si", 0.875, 0.875, 0.1266], ["Si", 0.9985, 0.0009, 0.0832], ["Si", 0.2521, 0.2483, 0.0828], ["Si", 0.0018, 0.4981, 0.0867], ["Si", 0.2542, 0.7457, 0.0859], ["Si", 0.4927, 0.0095, 0.0833], ["Si", 0.7501, 0.2497, 0.0832], ["Si", 0.5006, 0.5012, 0.0828], ["Si", 0.7459, 0.7547, 0.0844], ["Si", 0.1261, 0.3771, 0.0436], ["Si", 0.3727, 0.133, 0.0347], ["Si", 0.1348, 0.8751, 0.0455], ["Si", 0.3716, 0.6226, 0.0401], ["Si", 0.6299, 0.3809, 0.0399], ["Si", 0.871, 0.1224, 0.0387], ["Si", 0.6204, 0.8856, 0.043], ["Si", 0.8788, 0.6264, 0.0468], ["Si", 0.9911, 0.265, 0.0018], ["Si", 0.2673, 0.9699, 0.9973], ["Si", 0.0233, 0.7332, 0.0077], ["Si", 0.2201, 0.5197, 0.9981], ["Si", 0.5187, 0.2551, 0.9935], ["Si", 0.7123, 0.0317, 0.9969], ["Si", 0.4816, 0.7723, 0.003], ["Si", 0.7884, 0.4839, 0.0023], ["O", 0.7781, 0.1519, 0.5781], ["O", 0.6735, 0.4846, 0.6185], ["Ga", 0.0274, 0.7916, 0.7593], ["Pr", 0.7442, 0.3028, 0.8211], ["O", 0.8545, 0.4256, 0.5462], ["O", 0.0535, 0.4819, 0.6048], ["Ga", 0.8347, 0.8774, 0.5777], ["O", 0.8547, 0.3051, 0.6329], ["O", 0.5521, 0.7179, 0.9626], ["O", 0.4951, 0.317, 0.9479], ["O", 0.6146, 0.1415, 0.9841], ["O", 0.9549, 0.8352, 0.7117], ["Ga", 0.3163, 0.0205, 0.5949], ["Pr", 0.5393, 0.1306, 0.8863], ["O", 0.6986, 0.7709, 0.783], ["O", 0.707, 0.0972, 0.841], ["O", 0.6111, 0.3246, 0.5562], ["O", 0.4897, 0.9404, 0.4622], ["Pr", 0.911, 0.1346, 0.5186], ["O", 0.8705, 0.8699, 0.8808], ["Pr", 0.6149, 0.4857, 0.9041], ["Pr", 0.5133, 0.7516, 0.4945], ["O", 0.8401, 0.9419, 0.6316], ["O", 0.1173, 0.6288, 0.9877], ["Pr", 0.8443, 0.7043, 0.8348], ["O", 0.9877, 0.123, 0.6636], ["Pr", 0.5691, 0.9433, 0.7932], ["O", 0.7192, 0.6948, 0.462], ["O", 0.12, 0.3075, 0.885], ["O", 0.1502, 0.6774, 0.5486], ["Pr", 0.2686, 0.0108, 0.836], ["O", 0.2522, 0.792, 0.8658], ["Ga", 0.8274, 0.124, 0.6376], ["Pr", 0.3266, 0.3751, 0.8937], ["O", 0.0358, 0.0135, 0.469], ["O", 0.8876, 0.598, 0.6705], ["O", 0.0826, 0.0347, 0.8817], ["O", 0.6998, 0.1436, 0.6771], ["O", 0.2875, 0.7721, 0.4677], ["Pr", 0.1686, 0.882, 0.522], ["O", 0.937, 0.4018, 0.7284], ["O", 0.187, 0.996, 0.9561], ["Pr", 0.4508, 0.3063, 0.7779], ["O", 0.1867, 0.7297, 0.7485], ["O", 0.4865, 0.9352, 0.864], ["O", 0.3243, 0.8701, 0.6847], ["O", 0.1445, 0.3458, 0.6906], ["Ga", 0.9674, 0.6184, 0.6205], ["Pr", 0.0444, 0.1883, 0.7324], ["O", 0.9916, 0.6248, 0.7745], ["O", 0.7618, 0.5477, 0.9578], ["O", 0.7365, 0.9733, 0.9524], ["O", 0.7881, 0.3791, 0.887], ["O", 0.3724, 0.3699, 0.4324], ["O", 0.4166, 0.823, 0.5509], ["O", 0.0676, 0.247, 0.5452], ["O", 0.2739, 0.3841, 0.5357], ["O", 0.563, 0.1078, 0.7506], ["Ga", 0.1182, 0.3135, 0.8273], ["O", 0.9978, 0.8596, 0.8092], ["O", 0.2554, 0.4112, 0.8169], ["O", 0.2487, 0.4617, 0.9537], ["O", 0.3653, 0.8745, 0.7847], ["Pr", 0.0955, 0.5597, 0.703], ["O", 0.3172, 0.5304, 0.7021], ["O", 0.6255, 0.1216, 0.4311], ["O", 0.3149, 0.1518, 0.9006], ["O", 0.3664, 0.6308, 0.6141], ["Pr", 0.758, 0.799, 0.6862], ["Pr", 0.0694, 0.481, 0.5333], ["Pr", 0.7566, 0.4316, 0.6859], ["O", 0.6828, 0.8722, 0.5525], ["O", 0.8738, 0.8692, 0.434], ["Pr", 0.9182, 0.037, 0.8344], ["O", 0.3752, 0.8675, 0.9819], ["Pr", 0.4667, 0.0566, 0.6839], ["O", 0.4239, 0.1396, 0.8203], ["O", 0.2093, 0.2176, 0.4659], ["O", 0.7556, 0.5228, 0.7968], ["O", 0.6627, 0.6831, 0.8814], ["O", 0.9616, 0.7994, 0.9682], ["O", 0.7841, 0.2659, 0.4685], ["O", 0.2728, 0.0757, 0.5423], ["O", 0.5481, 0.3329, 0.8553], ["O", 0.4808, 0.5691, 0.7828], ["O", 0.9487, 0.4897, 0.4667], ["Ga", 0.911, 0.4801, 0.7766], ["O", 0.8926, 0.3778, 0.9876], ["Ga", 0.6882, 0.6347, 0.5912], ["Pr", 0.4359, 0.4542, 0.5763], ["O", 0.5188, 0.5328, 0.4665], ["Ga", 0.7103, 0.1702, 0.7336], ["Ga", 0.2278, 0.2269, 0.5227], ["O", 0.6651, 0.3316, 0.7494], ["Pr", 0.3031, 0.6309, 0.811], ["O", 0.9622, 0.3798, 0.8197], ["Ga", 0.316, 0.3708, 0.6821], ["Ga", 0.1536, 0.1383, 0.9206], ["Pr", 0.45, 0.6924, 0.6789], ["Ga", 0.544, 0.8658, 0.5853], ["O", 0.8508, 0.7, 0.5882], ["O", 0.113, 0.1609, 0.8039], ["O", 0.1255, 0.6215, 0.4354], ["O", 0.3878, 0.2508, 0.713], ["Pr", 0.0976, 0.9318, 0.6604], ["O", 0.1537, 0.9985, 0.7318], ["O", 0.1047, 0.7046, 0.6418], ["Pr", 0.9666, 0.4368, 0.914], ["O", 0.5718, 0.8783, 0.7077], ["O", 0.608, 0.7502, 0.6254], ["Pr", 0.7289, 0.4815, 0.4929], ["Pr", 0.107, 0.2722, 0.6229], ["Ga", 0.6081, 0.149, 0.5492], ["Pr", 0.7667, 0.7715, 0.9372], ["O", 0.3336, 0.3486, 0.6265], ["O", 0.2108, 0.8829, 0.5956], ["Ga", 0.2277, 0.7101, 0.5988], ["O", 0.48, 0.0043, 0.6115], ["O", 0.6095, 0.5991, 0.5427], ["Pr", 0.0722, 0.826, 0.905], ["O", 0.05, 0.2254, 0.9577], ["O", 0.85, 0.1426, 0.7655], ["O", 0.9741, 0.6319, 0.8898], ["O", 0.4095, 0.5694, 0.8766], ["O", 0.6437, 0.6106, 0.7101], ["Ga", 0.27, 0.8779, 0.7383], ["Pr", 0.4431, 0.7651, 0.9], ["Ga", 0.6341, 0.6176, 0.7679], ["O", 0.9618, 0.9427, 0.5478], ["O", 0.2395, 0.0981, 0.6381], ["Ga", 0.7602, 0.3526, 0.5871]]}, "definitions": "The barrier for holes is the channel's valence edge less the insulator's, and that for electrons is the insulator's conduction edge less the channel's. By our own rule, the glass's valence edge passes over one filled level for every 20 anions, which in oxides usually puts it 0.2 to 0.7 eV under the highest, and with nitrogen can put it further. Its conduction edge passes over up to as many empty levels that are spread over fewer than ten atoms.", "run_times": ["r²SCAN and HSE06 on the channel's crystal in our DFT code (8 atoms): 26 s on 16 vCPUs (Intel Xeon).", "melt, quench and vibrations of the glass with PET-MAD, 6 runs (100 atoms): 980 to 1,874 s each on 4 vCPUs (AMD EPYC, Intel Xeon).", "r²SCAN relaxation of the glass in our DFT code, 6 runs (100 atoms): 246 to 1,194 s each on 16 vCPUs (Intel Xeon).", "levels of the glass in our DFT code, once with HSE06 and twice with dielectric-dependent PBE0, 6 runs (100 atoms): 304 to 681 s each on 16 vCPUs (AMD EPYC, Intel Xeon).", "melt and quench of the insulator on the channel with PET-MAD, 10 runs (219 atoms): 520 to 1,505 s each on 16 vCPUs (AMD EPYC, Intel Xeon).", "r²SCAN relaxation of the stack in our DFT code, 10 runs (219 atoms): 236 to 519 s each on 16 vCPUs (Intel Xeon)."]}